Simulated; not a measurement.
{"formula": "Pu(SeO3)2", "space_group": "P2_1/c", "property": "relaxed structure and formation energy", "method": {"name": "r²SCAN+U (U = 1 eV on Pu)", "program": "dft", "known_error": "On 18 oxides and halides of Np and Pu in our tests, each left out of the fit of its elements' energies, it missed measured formation enthalpies by 0.04 eV per atom on average, but, partly against estimated enthalpies, it put some halides 0.05 to 0.27 too low."}, "notes": ["The values with spin–orbit coupling rest on a further run, with no atom moved and the spins started along c. All the others leave it out.", "The hull is built from a list of measured and predicted phases of these elements, in the same method. Most of those were relaxed by a learned potential and then loosely by DFT, which in a few left the potential's cell as it was.", "The energies of the metals with a U, and of O₂, F₂ and Cl₂, each have a shift that is fitted to measured formation enthalpies.", "The density takes Pu's mass number as 244.", "A label such as Se1 counts that element's sites, in the structure's order.", "The formation energy is relative to Pu's fitted energy, trigonal Se and O₂'s fitted energy.", "The moments on plutonium are the spins alone, without the orbital moment, which opposes the spin and is usually as large or larger. The real moments on plutonium, and their order, may be quite different, or they may vanish.", "Plutonium has no stable isotope, so this crystal is radioactive.", "The formation energy isn't corrected for spin–orbit coupling.", "In our tests on NpO₂ and PuO₂, the gap in r²SCAN+U was 0.9 to 1.4 eV too narrow (against the measured gaps in McCleskey et al., J. Appl. Phys. 113, 013515, 2013).", "r²SCAN+U can choose the wrong magnetic order, or give one to a crystal that really has none."], "caution": "Some of these results are doubtful; see the notes after them.", "values": {"formation_energy_eV_per_atom": -1.806, "energy_above_hull_meV_per_atom": 0, "band_gap_eV": 1.65, "gap_is_direct": false, "least_direct_gap_eV": 1.69, "density_g_per_cm3": 6.26, "volume_Å3_per_atom": 14.67, "magnetic_order": "ferromagnetic", "kind_of_order_is_decided_in_this_method": false, "net_moment_μB_per_formula_unit": 4.0, "band_gap_with_spin_orbit_eV": 1.73, "dimensions_of_bonding": 3, "is_polar": false, "nearest_neighbours_Å": {"Se–O": 1.68, "Pu–O": 2.24}, "neighbours": {"Pu": "8 O at 2.24 to 2.53 Å", "Se1 and Se2": "3 O at 1.68 to 1.74 Å [SeO₃ trigonal pyramid]", "O1 and O4": "1 Se at 1.72 to 1.74 Å and 2 Pu at 2.36 to 2.53 Å", "O2, O3, O5 and O6": "1 Se at 1.68 to 1.71 Å and 1 Pu at 2.24 to 2.36 Å"}, "lowest_mixture_of_other_formulas": [{"formula": "SeO2", "space_group": "P4_2/mbc", "share_of_atoms": 0.667, "formation_energy_eV_per_atom": -0.803, "structure_is_from": "the Materials Project"}, {"formula": "PuO2", "space_group": "Fm-3m", "share_of_atoms": 0.333, "formation_energy_eV_per_atom": -3.613, "structure_is_from": "the Materials Project"}], "energy_above_that_mixture_meV_per_atom": -66}, "structure": {"cell": {"a": 7.03, "b": 10.748, "c": 8.551, "beta": 125.18}, "sites": [["Pu", "4e", 0.2453, 0.0969, 0.489], ["Se", "4e", 0.1967, 0.7136, 0.9289], ["Se", "4e", 0.2874, 0.0726, 0.0668], ["O", "4e", 0.0125, 0.5999, 0.9186], ["O", "4e", 0.051, 0.7441, 0.1984], ["O", "4e", 0.1648, 0.098, 0.1874], ["O", "4e", 0.3783, 0.5995, 0.9436], ["O", "4e", 0.4157, 0.2143, 0.0999], ["O", "4e", 0.4712, 0.0157, 0.7833]], "relaxed_in": "r²SCAN+U (U = 1 eV on Pu)", "before_relaxation": {"source": "a calculated one from the Materials Project", "space_group": "P2_1/c", "cell": {"a": 7.01, "b": 10.765, "c": 8.49, "beta": 125.32}, "sites": [["Pu", "4e", 0.2457, 0.0964, 0.4898], ["Se", "4e", 0.199, 0.7142, 0.9319], ["Se", "4e", 0.2845, 0.0733, 0.0629], ["O", "4e", 0.0145, 0.5994, 0.9207], ["O", "4e", 0.0506, 0.7439, 0.1982], ["O", "4e", 0.16, 0.0962, 0.1843], ["O", "4e", 0.3811, 0.5998, 0.946], ["O", "4e", 0.416, 0.2154, 0.1024], ["O", "4e", 0.473, 0.0163, 0.7861]]}}, "notes_on_the_results": {"notes": ["DFT reaches this structure both by itself and after a learned potential has taken the relaxation's first steps. No distortion of lower symmetry was looked for, except any that an order of spins or orbitals brings, so the crystal may be unstable against one.", "The lowest orders that were compared lie within 1 meV per magnetic atom of each other, so in this method the crystal would order only below about 10 K, if at all, unless other pairs of spins couple more strongly.", "Through its 8 O, Pu shares edges with 2 Pu and 1 Se, and corners with 6 Se. Through its 3 O, Se1 shares an edge with 1 Pu, and corners with 3 Pu. Through its 3 O, Se2 shares corners with 3 Pu.", "Another structure of this formula, one built by analogy with a form of ThSe₂O₆, in space group Pna2_1, lies 13 meV per atom above the crystal.", "The relaxed crystal is itself among the listed phases, one from the Materials Project, and the Materials Project or the COD lists a sample in its space group.", "The magnetic order is undecided, since the lowest states are too close to rank with confidence.", "The gap depends on the order: in r²SCAN+U and on the same k-points, another state, with opposed spins and no net moment, has a gap that is 0.17 eV wider.", "Occupations of the f shells' natural orbitals, out of 1 for each spin, with U = 1 eV on Pu: Pu, majority 0.99 × 3, 0.98, 0.15, 0.11, 0.10 and minority 0.11, 0.08, 0.07, 0.05, 0.04, 0.03 × 2. These 5f orbitals are found without spin–orbit coupling, which would mix them, so the real states are combinations of them.", "The electrons with a U may settle in several states, and this is the lowest that a search found in this cell.", "The band gap is indirect, from the zone-boundary point k = (0, 0.5, 0.5) to a point near k = (0.37, 0.08, −0.53). Both edges of the gap belong to the majority spin. The least direct gap within one spin lies at a point near k = (0.33, 0, −0.73). Here k is in the reciprocal axes of the conventional cell."]}, "run_times": {"relaxation_and_ground_state": ["The learned potential PET-OMat, first guess at the structure, which DFT may not use (36 atoms): 13 s on 4 vCPUs (AMD EPYC).", "r²SCAN+U single point, 25 runs (spin-polarised): from 60 s (36 atoms, 20 k-points) to 7.8 min (72 atoms, 40 k-points) on 16 vCPUs, summing to 60 min.", "r²SCAN+U single point, 2 runs (36 atoms, 12 k-points, spin-polarised, light settings): 79 s to 3.3 min each on 4 vCPUs (AMD EPYC).", "r²SCAN+U search for the lowest filling of the orbitals, 3 runs (36 atoms, 6 k-points, spin-polarised, light settings): 1.7 to 10 min each on 4 vCPUs (AMD EPYC), summing to 19 min.", "r²SCAN+U relaxation, 2 runs (36 atoms, spin-polarised): 2.0 min (12 k-points, 4 steps) and 4.7 min (20 k-points, 10 steps) on 16 vCPUs (AMD EPYC).", "r²SCAN+U single point with band energies, 3 runs (36 atoms, spin-polarised): from 59 s (12 k-points, bands at 18 k-points) to 3.9 min (80 k-points, bands at 71 k-points) on 16 vCPUs (AMD EPYC), summing to 7.7 min.", "r²SCAN+U+SOC single point with band energies (36 atoms, 12 k-points, bands at 18 k-points): 11 min on 16 vCPUs (AMD EPYC).", "Together these used 24 vCPU-hours."]}}